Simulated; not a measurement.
{"formula": "ZrAuGaSn", "space_group": "Pmmm", "property": "orbital make-up of the electronic states", "method": {"name": "r²SCAN, with Löwdin's projections of the states", "program": "our DFT code", "known_error": "In our tests on 61 crystals, our DFT code and VASP agreed within 0.05 eV on a centre and 1 point on a share nine times in ten, but another choice of orbitals often changes a share by 10 to 60% of itself, and typically moves a centre by 0.1 eV, or by 0.3 for an early metal's d and 0.7 for a metal's p."}, "notes": ["Our DFT code projects the states on free atoms' orbitals, made orthogonal by Löwdin's method, and our own script averages over energy, so counts and shares are approximate.", "A shell's centre is the mean energy of the middle 80% of its filled states, over all its element's atoms, and its marks are the means around their 10% and 90% points. Its count includes its share of the bonds, so a formally empty shell has one too.", "Energies are from the Fermi level, and states are counted down to −12 eV, or −17 for Zr 4d, Ga 4s, Ga 4p, Sn 5s and Sn 5p. A shell may have gaps between its marks, so its centre is a mean and needn't be a level. Weight in a distant band can pull a mark far out, and the centre too.", "Densities of states are of both spins, and are converged to about 5%, except beside narrow peaks and in dips. Those at the Fermi level are averaged over about 0.1 eV, so beside a steep edge they take in its tail.", "The rest of the states lies in shells that aren't named, such as most elements' outer s, or in no orbital, as between the atoms. Most metals' empty p shells aren't projected on, so their neighbours' counts and shares take in part of that weight.", "These states are calculated without spin–orbit coupling, which would split Au 5d and Sn 5p.", "The remaining notes are on the crystal's structure and ground state.", "r²SCAN puts grey tin, the reference for Sn, about 0.1 eV per atom too far below white tin, the metal (against the real difference in Mehl et al., arXiv:2010.07168). So a metal's formation energy can be about 0.1 eV too high for each Sn atom, as our fit to measured intermetallics also finds, with a wide scatter. That changes its energy above the hull only where elemental Sn is a competing phase."], "structure": {"cell": {"a": 4.061, "b": 4.245, "c": 4.472}, "sites": [["Zr", "1a", 0, 0, 0], ["Au", "1g", 0, 0.5, 0.5], ["Ga", "1f", 0.5, 0.5, 0], ["Sn", "1d", 0.5, 0, 0.5]], "relaxed_in": "r²SCAN", "starting_structure": "a calculated one from the Alexandria database"}, "values": {"filled_shells": {"Zr 4d": {"electrons_per_atom": 3.3, "centre_eV": -2.45, "lower_mark_eV": -6.6, "upper_mark_eV": -0.4}, "Au 5d": {"electrons_per_atom": 9.6, "centre_eV": -5.16, "lower_mark_eV": -6.3, "upper_mark_eV": -3.4}, "Ga 4s": {"electrons_per_atom": 1.3, "centre_eV": -6.44, "lower_mark_eV": -9.6, "upper_mark_eV": -2.2}, "Ga 4p": {"electrons_per_atom": 2.2, "centre_eV": -3.71, "lower_mark_eV": -8.5, "upper_mark_eV": -0.9}, "Sn 5s": {"electrons_per_atom": 1.3, "centre_eV": -8.03, "lower_mark_eV": -10.4, "upper_mark_eV": -2.9}, "Sn 5p": {"electrons_per_atom": 2.7, "centre_eV": -4.0, "lower_mark_eV": -7.7, "upper_mark_eV": -1.0}}, "states_at_the_fermi_level_per_eV_per_atom": 0.38, "mean_states_per_eV_per_atom_in_ranges_from_the_fermi_level": {"−1.5 to 0 eV": 0.43, "−0.3 to 0 eV": 0.42, "0 to 0.3 eV": 0.36, "0 to 1.5 eV": 0.48}, "shares_at_the_fermi_level_percent": {"Zr 4d": 48, "Sn 5p": 18, "Ga 4p": 12, "Au 5d": 7, "Ga 4s": 5, "Sn 5s": 3, "the rest": 8}, "states_at_the_fermi_level_per_eV_per_atom_of_its_element": {"Zr 4d": 0.73, "Au 5d": 0.1, "Ga 4s": 0.073, "Ga 4p": 0.19, "Sn 5s": 0.04, "Sn 5p": 0.28}}, "ground_state": {"method": "r²SCAN", "program": "our DFT code", "energy_above_hull_meV_per_atom": 81, "magnetic_order": "none"}, "notes_on_the_results": {"notes": ["Within 1.5 eV of the Fermi level the density of states, per eV and atom and averaged over about 0.1 eV, is highest (0.68) at the upper end of that range. Within 1.5 eV of the Fermi level it is lowest (0.35) at +0.25 eV."]}, "run_times": {"this_property": ["Our DFT code, r²SCAN single point with density of states (4 atoms, 648 k-points, 3,840-point k-mesh for the density of states): 20 s on 4 vCPUs (AMD EPYC)."]}}